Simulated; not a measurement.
{"material": "amorphous Si₈₂Al₁₈ oxynitride with 68% N", "family": "silicate glasses and oxynitrides", "design": {"base": "Si", "second": "Al", "second_percent": 18, "third": null, "third_percent": 0, "fourth": null, "fourth_percent": 0, "nitrogen": 68}, "nominal_atomic_percent": {"Al": 7.42, "N": 39.96, "O": 18.81, "Si": 33.81}, "method": "One cell of this glass, which learned potentials quenched from the melt and DFT then relaxed. One cell's values scatter about the glass's. Springs kept the hot anions from pairing. So fast a quench leaves more disorder than a real glass has, and the composition may really crystallise or unmix. VASP then calculated the cells in r²SCAN+rVV10 at one k-point, without spin. A cell counts as relaxed if no force is over 0.15 eV/Å. A learned potential proposes how the ions follow a strain or a field, and directions in which it slides are pinned. That can leave one cell's modulus a fifth too high. The moduli are Voigt's averages, an upper bound. Neighbours are counted within 1.32 times the cation's usual distance to its three nearest anions, and their means are over the cations. The mean bond length averages each kind of bond's median. The formation energy is from the elements' crystals and molecules, whose runs had their own cutoff and k-meshes, with no correction. The electrons' responses are plain r²SCAN's. The spectrum is of independent electrons on a finer mesh, with the empty bands raised by HSE06's shift. Tauc's line is fitted where α is 30,000 to 200,000 per cm, and no gap is given where it ends well below the cells' lowest transitions. The index is at 633 nm, from ε∞ in a finite field, with that spectrum's dispersion.", "check_against_measurements": {"summary": "Against measurements on dense films and bulk glasses of oxides and oxynitrides, this method's mean error, and its root-mean-square error in a change, were: density 1% low and 5% (45 cases); Young's modulus 18% low and 21% (29 cases); index 1% high and 3% (34 cases); dielectric constant κ 3% low and 37% (76 cases); Tauc gap 13% low and 23% (31 cases, and 1 with no value). Over amorphous materials of all sorts, they were 1% high and 2% for 50 bond lengths, and 1% high and 13% for 53 coordination numbers. No formation energy or thermal conductivity was compared.", "properties": {"density": {"bar": "met", "least_change_taken_as_resolved": "12%"}, "Young's modulus": {"bar": "missed, with an error in a change of 21% (23% among films), against a bar of 11% and 64% for predicting no change", "least_change_taken_as_resolved": "26%"}, "refractive index": {"bar": "missed, with an error in a change of 4.1% among films, against a bar of 3.5% and 19% for predicting no change", "least_change_taken_as_resolved": "7%"}, "dielectric constant κ": {"bar": "missed, with an error in a change of 37% (45% among films), against a bar of 15% and 90% for predicting no change", "least_change_taken_as_resolved": "57%"}, "Tauc gap": {"bar": "missed, with an error in a change of 23%, against a bar of 9% and 39% for predicting no change", "least_change_taken_as_resolved": "26%"}, "mean bond length": {"bar": "missed, with an error in a change of 2.7% among films, against a bar of 2% and 22% for predicting no change", "least_change_taken_as_resolved": "4%"}, "mean coordination number": {"bar": "missed, with an error in a change of 13% (15% among films), against a bar of 10% and 69% for predicting no change", "least_change_taken_as_resolved": "17%"}}}, "atoms_in_the_cell": {"Al": 7, "N": 39, "O": 18, "Si": 33}, "density_g_per_cm3": 3.014, "youngs_modulus_gpa": 197.077, "mean_coordination": 4.075, "mean_bond_length_angstrom": 1.748, "formation_energy_ev_per_atom": -1.621, "static_dielectric_constant": 8.352, "refractive_index": 1.916, "tauc_gap_ev": 4.935, "bulk_modulus_gpa": 130.033, "shear_modulus_gpa": 78.995, "electronic_dielectric_constant": 3.582, "hse06_gap_between_levels_at_gamma_ev": 4.594, "failures": [], "structure_from_the_learned_potential": {"cubic_cell_side_angstrom": 10.253, "positions_angstrom": {"Al": [[3.935, 3.243, 9.823], [8.054, 4.234, 0.44], [1.845, 2.965, 1.923], [9.356, 8.664, 2.707], [10.211, 5.505, 2.392], [3.255, 8.792, 1.685], [5.874, 5.005, 1.85]], "N": [[2.963, 0.017, 2.649], [8.755, 8.844, 4.497], [6.098, 2.83, 6.601], [10.237, 2.603, 8.358], [5.372, 2.03, 9.496], [4.752, 1.84, 4.129], [1.58, 4.755, 2.078], [7.413, 2.087, 3.994], [0.132, 10.134, 2.349], [6.283, 9.609, 4.024], [6.953, 5.906, 0.503], [9.175, 5.058, 7.046], [0.149, 6.837, 3.769], [2.499, 7.387, 2.499], [7.262, 8.247, 6.834], [9.483, 4.882, 9.734], [3.381, 9.081, 10.121], [9.687, 6.855, 1.182], [2.162, 9.117, 7.336], [3.346, 3.67, 5.645], [5.577, 0.834, 1.961], [8.99, 2.453, 6.195], [7.723, 8.471, 1.779], [2.318, 1.083, 8.73], [1.379, 1.517, 6.202], [1.725, 2.048, 3.609], [0.881, 1.97, 0.66], [3.284, 6.104, 7.543], [9.844, 10.071, 7.38], [2.756, 6.876, 5.298], [0.701, 9.414, 9.921], [8.819, 7.703, 9.189], [5.159, 4.454, 9.065], [5.462, 7.452, 9.115], [7.895, 6.359, 5.299], [3.764, 2.601, 1.375], [1.352, 9.216, 4.698], [2.335, 3.847, 9.188], [6.734, 3.329, 1.478]], "O": [[5.983, 7.118, 3.451], [7.697, 3.354, 8.887], [4.616, 8.479, 6.775], [10.106, 7.579, 6.378], [5.182, 5.637, 5.539], [8.875, 0.288, 10.09], [6.95, 5.789, 7.925], [6.637, 4.772, 3.485], [0.854, 4.079, 5.443], [7.229, 0.467, 6.133], [3.184, 6.063, 0.157], [4.279, 5.311, 2.282], [4.031, 1.137, 6.544], [5.828, 9.75, 8.91], [8.927, 4.2, 2.025], [8.867, 4.184, 4.287], [5.131, 8.509, 1.463], [1.17, 6.536, 8.971]], "Si": [[3.19, 7.695, 6.787], [0.084, 0.453, 0.739], [1.362, 2.459, 9.339], [4.603, 2.456, 5.715], [2.599, 0.745, 7.098], [6.154, 1.003, 3.55], [1.847, 2.841, 5.128], [9.515, 4.044, 5.721], [9.471, 9.388, 9.031], [2.163, 9.668, 9.181], [0.611, 9.076, 6.319], [5.646, 2.128, 0.904], [9.278, 7.309, 4.922], [3.578, 5.397, 5.938], [6.305, 8.525, 2.689], [10.043, 6.467, 9.784], [3.95, 1.389, 2.621], [1.454, 0.27, 3.421], [8.038, 6.554, 7.041], [8.094, 7.292, 0.635], [1.769, 7.539, 4.035], [9.209, 3.98, 8.372], [10.108, 1.518, 7.067], [6.0, 5.889, 9.235], [7.378, 9.279, 5.382], [5.019, 8.813, 10.022], [7.433, 2.021, 5.748], [7.809, 3.558, 3.143], [5.896, 8.5, 7.801], [6.099, 3.128, 8.399], [6.406, 6.021, 4.563], [2.508, 5.559, 8.998], [2.842, 5.841, 1.779]]}}, "structure_relaxed_by_dft": {"cubic_cell_side_angstrom": 10.242, "positions_angstrom": {"Al": [[3.93, 3.225, 9.81], [8.043, 4.239, 0.422], [1.865, 2.96, 1.926], [9.365, 8.604, 2.693], [10.206, 5.484, 2.404], [3.254, 8.782, 1.666], [5.86, 4.986, 1.834]], "N": [[2.963, 0.008, 2.64], [8.773, 8.837, 4.505], [6.098, 2.83, 6.589], [10.227, 2.619, 8.344], [5.369, 2.015, 9.484], [4.754, 1.825, 4.126], [1.588, 4.744, 2.095], [7.415, 2.065, 3.982], [0.126, 10.116, 2.361], [6.267, 9.572, 4.03], [6.938, 5.902, 0.507], [9.116, 5.051, 7.006], [0.162, 6.837, 3.759], [2.507, 7.381, 2.493], [7.247, 8.186, 6.804], [9.468, 4.907, 9.706], [3.389, 9.095, 10.099], [9.665, 6.846, 1.214], [2.162, 9.13, 7.338], [3.341, 3.669, 5.643], [5.584, 0.82, 1.964], [8.975, 2.445, 6.181], [7.709, 8.47, 1.796], [2.309, 1.107, 8.722], [1.37, 1.508, 6.193], [1.742, 2.043, 3.607], [0.883, 1.98, 0.67], [3.271, 6.106, 7.545], [9.825, 10.062, 7.385], [2.756, 6.877, 5.295], [0.702, 9.428, 9.92], [8.802, 7.746, 9.248], [5.155, 4.437, 9.075], [5.464, 7.452, 9.109], [7.88, 6.347, 5.231], [3.774, 2.583, 1.37], [1.375, 9.22, 4.697], [2.334, 3.862, 9.195], [6.737, 3.31, 1.471]], "O": [[5.94, 7.091, 3.401], [7.694, 3.357, 8.887], [4.612, 8.478, 6.769], [10.148, 7.567, 6.369], [5.179, 5.629, 5.524], [8.866, 0.32, 10.103], [6.907, 5.763, 7.917], [6.628, 4.751, 3.463], [0.846, 4.072, 5.437], [7.213, 0.446, 6.128], [3.199, 6.074, 0.178], [4.27, 5.268, 2.304], [4.03, 1.149, 6.549], [5.854, 9.747, 8.89], [8.922, 4.19, 1.999], [8.864, 4.17, 4.251], [5.119, 8.509, 1.451], [1.176, 6.567, 8.998]], "Si": [[3.178, 7.701, 6.787], [0.089, 0.466, 0.761], [1.351, 2.479, 9.338], [4.603, 2.457, 5.702], [2.594, 0.755, 7.093], [6.157, 0.978, 3.553], [1.842, 2.833, 5.126], [9.493, 4.032, 5.694], [9.452, 9.394, 9.046], [2.16, 9.683, 9.178], [0.606, 9.084, 6.307], [5.628, 2.113, 0.902], [9.296, 7.299, 4.931], [3.572, 5.399, 5.936], [6.287, 8.517, 2.68], [10.023, 6.494, 9.791], [3.953, 1.377, 2.623], [1.458, 0.267, 3.417], [7.951, 6.473, 6.957], [8.075, 7.306, 0.644], [1.779, 7.543, 4.031], [9.203, 3.992, 8.355], [10.094, 1.518, 7.064], [5.973, 5.881, 9.239], [7.378, 9.248, 5.367], [5.021, 8.819, 9.999], [7.423, 2.004, 5.74], [7.797, 3.531, 3.111], [5.901, 8.488, 7.786], [6.098, 3.113, 8.393], [6.382, 6.012, 4.519], [2.508, 5.573, 9.011], [2.844, 5.83, 1.796]]}}, "run_times": ["melt and quench on the learned potential PET-MAD-S 1.6 (with VASP's single points, to correct its pressure), 5 runs (97 to 102 atoms): 6,349 to 9,918 s each on 4 vCPUs (AMD EPYC).", "r²SCAN+rVV10 relaxation in VASP, 6 runs (97 to 102 atoms): 204 to 315 s each on 16 vCPUs (AMD EPYC, Intel Xeon).", "r²SCAN response to a field in VASP, 4 runs (97 to 102 atoms): 411 to 818 s each on 16 vCPUs (AMD EPYC, Intel Xeon).", "r²SCAN+rVV10 force constants in VASP, 4 runs (97 to 102 atoms): 342 to 481 s each on 16 vCPUs (AMD EPYC, Intel Xeon).", "r²SCAN+rVV10 elastic constants in VASP, 6 runs (97 to 102 atoms): 526 to 938 s each on 16 vCPUs (AMD EPYC).", "HSE06 levels in VASP, 4 runs (97 to 102 atoms): 64 to 105 s each on 16 vCPUs (AMD EPYC, Intel Xeon).", "r²SCAN optical spectrum in VASP, 4 runs (97 to 102 atoms): 527 to 854 s each on 16 vCPUs (AMD EPYC).", "melt and quench on the learned potential PET-MAD-S 1.6 (97 atoms): 3,185 s on 4 vCPUs (Intel Xeon)."]}